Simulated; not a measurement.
{"formula": "Ti5GeSb2", "space_group": "I4/mcm", "property": "plasma frequency and Fermi velocity", "method": {"name": "r²SCAN", "program": "The DFT code and BoltzTraP2 26.3.1", "known_error": "In our tests on 28 metals, its plasma frequencies missed the measured ones by 13% in the median and were mostly too high, most of all in the magnets Fe and FeSn, at 1.7 and 2.6 times the measured."}, "notes": ["BoltzTraP2 interpolated the bands from 468 irreducible k-points. The sums over the Fermi surface are at 300 K, without spin–orbit coupling. The plasma frequency is Drude's, unscreened. All electrons are taken to have one mean free path λ, which isn't calculated. Correlations that make electrons heavier are left out."], "values": {"plasma_frequency_eV": 2.33, "rms_fermi_velocity_1e5_m_per_s": 2.12, "resistivity_times_mean_free_path_1e-16_ohm_m2": 21.2, "lowest_plasma_frequency_eV": 1.9, "highest_plasma_frequency_eV": 3.01, "resistivity_times_mean_free_path_along_best_axis_1e-16_ohm_m2": 14.0, "resistivity_times_mean_free_path_along_worst_axis_1e-16_ohm_m2": 28.5}, "structure": {"cell": {"a": 10.413, "c": 5.177}, "sites": [["Ti", "4b", 0, 0.5, 0.25], ["Ti", "16k", 0.0736, 0.214, 0], ["Ge", "4a", 0, 0, 0.25], ["Sb", "8h", 0.1639, 0.6639, 0]], "relaxed_in": "r²SCAN", "starting_structure": "a calculated one from the Materials Cloud three-dimensional crystals database, as copied in the data set Massive Atomic Diversity"}, "ground_state": {"method": "r²SCAN", "program": "dft", "energy_above_hull_meV_per_atom": 0, "magnetic_order": "none"}, "notes_on_the_results": {"notes": ["The plasma frequency is 1.90 eV in the ab plane and 3.01 along c, with a root mean square of 2.33.", "The resistivity times λ is 28.5 × 10⁻¹⁶ Ω m² in the ab plane and 14.0 along c, with a harmonic mean of 21.2."]}, "run_times": {"this_property": ["r²SCAN single point with band energies, 7 runs (16 atoms, 160 k-points): from 12 s (bands at 42 k-points) to 36 s (bands at 320 k-points) on 16 vCPUs, summing to 3.0 min.", "BoltzTraP2, band interpolation and Boltzmann transport, 4 runs (16 atoms): from 3 s (9 bands, 42 irreducible k-points) to 4 s (10 bands, 468 irreducible k-points) on 4 vCPUs (AMD EPYC), summing to 13 s.", "Together these used 49 vCPU-minutes."]}}